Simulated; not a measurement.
{"material": "amorphous Cu₅₀Zr₂₉Au₁₁Si₁₀", "family": "amorphous metals", "design": {"base": "Cu", "second": "Zr", "second_percent": 29, "third": "Au", "third_percent": 11, "fourth": "Si", "fourth_percent": 10}, "nominal_atomic_percent": {"Au": 11.0, "Cu": 50.0, "Si": 10.0, "Zr": 29.0}, "method": "One cell of this glass, which learned potentials quenched from the melt and DFT then relaxed. One cell's values scatter about the glass's. So fast a quench leaves more disorder than a real glass has, and the composition may really crystallise or unmix. VASP then calculated the cells in r²SCAN at one k-point, without spin. A cell counts as relaxed if no force is over 0.15 eV/Å. For the moduli, our DFT code relaxed the atoms of this cell further, to a tolerance of 0.01 eV/Å, in r²SCAN at one k-point, at VASP's volume and with spin treated as in VASP. Atoms moved by up to 0.54 Å, so the moduli are of a slightly different structure from the other values'. Our DFT code then relaxed the atoms again under each of six strains, at ±1%. A cell gives no moduli if an atom then moves by over 0.15 Å. One k-point is coarse for a metal, so a finer mesh could move the moduli either way. The moduli are Voigt's averages, an upper bound. Neighbours are counted within the mean of their solid-angle shells, and their means are over the atoms. The mean bond length averages each kind of bond's median. The formation energy is from the elements' crystals and molecules, whose runs had their own cutoff and k-meshes, with no correction.", "check_against_measurements": {"summary": "Against measurements on amorphous metals, this method's mean error, and its root-mean-square error in a change, were: density 3% high and 9% (31 cases); Young's modulus 9% low and 17% (58 cases, and 2 with no value). Over amorphous materials of all sorts, they were 1% high and 2% for 50 bond lengths, and 1% high and 13% for 53 coordination numbers. No formation energy or thermal conductivity was compared. Magnetisations were compared almost only for alloys rich in Fe, Co and Ni. The spins start parallel, so a dilute alloy can keep a moment here and really be no ferromagnet, as Co₄₅Y₅₅ did, with 0.12 T. Moduli for which DFT relaxed the atoms under strain, as here, weren't compared with measurements. In those that were, a learned potential proposed how the atoms shift, which relaxes them less fully, and so gives stiffer values. So this record's method is probably further below measured moduli, on average, than that comparison shows.", "properties": {"density": {"bar": "missed, with an error in a change of 9%, against a bar of 5.5% and 80% for predicting no change", "least_change_taken_as_resolved": "10%"}, "Young's modulus": {"bar": "unchecked", "least_change_taken_as_resolved": "22%"}}}, "atoms_in_the_cell": {"Au": 11, "Cu": 49, "Si": 10, "Zr": 28}, "density_g_per_cm3": 8.802, "youngs_modulus_gpa": 87.063, "mean_coordination": 12.02, "mean_bond_length_angstrom": 2.794, "formation_energy_ev_per_atom": -0.249, "bulk_modulus_gpa": 139.644, "shear_modulus_gpa": 31.181, "failures": [], "structure_from_the_learned_potential": {"cubic_cell_side_angstrom": 11.543, "positions_angstrom": {"Au": [[4.992, 3.95, 10.532], [11.014, 6.553, 6.393], [11.481, 6.014, 0.22], [5.792, 10.055, 10.154], [0.451, 9.911, 2.647], [5.152, 9.211, 7.554], [4.246, 6.449, 0.52], [7.252, 9.4, 2.972], [0.603, 3.162, 2.531], [0.31, 10.208, 5.533], [11.494, 6.128, 3.019]], "Cu": [[6.412, 4.854, 8.613], [4.031, 6.643, 3.133], [10.927, 8.687, 0.101], [5.012, 8.55, 2.028], [10.539, 4.155, 7.639], [10.619, 8.183, 4.483], [5.561, 6.419, 7.029], [3.496, 0.028, 10.622], [5.255, 1.634, 2.568], [2.295, 5.019, 3.416], [5.367, 0.004, 5.882], [1.103, 8.423, 7.364], [8.898, 3.49, 5.641], [2.25, 6.428, 10.146], [9.769, 4.48, 10.174], [3.152, 1.43, 6.607], [3.34, 7.407, 7.155], [4.122, 11.495, 8.294], [0.822, 4.464, 9.759], [2.63, 3.37, 5.182], [5.25, 4.046, 1.533], [6.567, 3.852, 6.368], [7.363, 1.562, 5.981], [7.043, 8.538, 0.53], [11.509, 3.196, 0.102], [8.745, 6.661, 11.532], [8.16, 7.835, 4.895], [4.928, 10.63, 3.489], [8.936, 5.623, 3.988], [5.74, 1.283, 9.94], [3.533, 0.814, 4.254], [8.394, 1.221, 1.992], [5.075, 2.41, 5.053], [3.775, 9.379, 0.224], [7.4, 10.136, 5.556], [4.264, 3.846, 7.111], [9.114, 2.351, 11.338], [6.796, 2.388, 0.527], [3.802, 5.681, 5.422], [11.473, 9.32, 9.322], [6.407, 5.762, 4.764], [10.684, 11.09, 10.715], [1.375, 10.08, 11.387], [6.924, 0.431, 3.869], [8.092, 0.322, 10.564], [3.141, 2.732, 2.718], [8.963, 10.416, 1.004], [7.409, 8.154, 7.541], [7.444, 4.595, 11.123]], "Si": [[1.299, 0.91, 10.943], [4.723, 4.361, 3.722], [3.989, 5.487, 8.808], [0.995, 2.47, 6.937], [4.291, 1.94, 0.374], [3.059, 9.219, 3.336], [9.717, 11.375, 8.695], [8.233, 6.264, 9.331], [9.904, 2.098, 3.737], [5.475, 1.848, 7.561]], "Zr": [[1.093, 11.435, 8.158], [1.887, 7.677, 1.389], [9.78, 9.213, 6.981], [7.172, 11.191, 7.975], [8.361, 5.806, 6.731], [11.023, 0.799, 1.421], [0.948, 1.077, 4.422], [2.926, 2.459, 9.191], [9.507, 4.335, 1.574], [5.368, 8.254, 4.906], [3.053, 10.224, 5.972], [2.747, 0.031, 1.752], [1.782, 5.15, 7.36], [1.782, 7.454, 4.846], [10.956, 6.783, 9.161], [2.845, 9.035, 9.31], [9.493, 10.852, 3.889], [2.406, 4.243, 0.557], [10.03, 1.195, 6.438], [6.767, 6.221, 2.099], [11.372, 4.139, 5.018], [9.479, 7.885, 2.182], [7.298, 3.268, 3.548], [8.674, 9.062, 9.988], [8.012, 2.733, 8.618], [11.06, 2.166, 9.333], [5.774, 7.238, 9.911], [6.205, 11.253, 1.025]]}}, "structure_relaxed_by_dft": {"cubic_cell_side_angstrom": 11.525, "positions_angstrom": {"Au": [[4.859, 4.069, 10.645], [10.787, 6.639, 6.137], [11.201, 6.617, 0.063], [5.875, 9.976, 10.139], [0.691, 9.94, 2.873], [5.341, 9.111, 7.447], [4.135, 6.483, 0.462], [7.309, 9.37, 3.006], [0.537, 3.128, 2.508], [0.304, 10.209, 5.653], [11.484, 6.105, 2.884]], "Cu": [[6.141, 4.508, 8.502], [3.997, 6.574, 3.104], [11.04, 9.344, 0.591], [5.057, 8.474, 2.06], [10.37, 4.219, 7.514], [10.681, 8.289, 4.243], [5.526, 6.361, 7.036], [3.634, 0.051, 10.628], [5.186, 1.562, 2.579], [2.241, 4.97, 3.429], [5.368, 11.457, 5.888], [1.065, 8.289, 7.478], [8.833, 3.457, 5.536], [2.023, 6.701, 9.987], [9.785, 4.444, 10.22], [3.229, 1.363, 6.61], [3.331, 7.392, 7.098], [4.223, 11.469, 8.298], [0.673, 4.71, 9.873], [2.624, 3.343, 5.179], [4.999, 3.969, 1.636], [6.448, 3.775, 6.191], [7.355, 1.487, 5.963], [7.019, 8.479, 0.552], [11.477, 3.06, 0.061], [8.482, 6.552, 11.336], [8.399, 7.94, 5.008], [4.974, 10.577, 3.501], [8.821, 5.653, 3.881], [5.735, 1.44, 9.947], [3.493, 0.679, 4.289], [8.438, 1.213, 1.928], [5.067, 2.24, 4.992], [3.868, 9.319, 0.23], [7.506, 10.194, 5.576], [4.167, 3.874, 7.052], [9.094, 2.322, 11.26], [6.722, 2.356, 0.637], [3.729, 5.681, 5.413], [0.261, 8.895, 9.752], [6.31, 5.702, 4.668], [10.917, 11.112, 10.452], [1.611, 10.237, 11.264], [6.953, 0.429, 3.836], [7.945, 0.361, 10.643], [3.038, 2.636, 2.747], [8.869, 10.467, 1.045], [7.651, 8.054, 7.795], [7.406, 4.362, 11.094]], "Si": [[1.488, 1.115, 10.996], [4.65, 4.244, 3.842], [3.839, 5.519, 8.844], [1.118, 2.44, 6.865], [4.193, 1.974, 0.404], [3.196, 9.077, 3.399], [9.559, 0.249, 8.81], [8.005, 5.746, 9.237], [9.92, 2.057, 3.663], [5.504, 1.942, 7.574]], "Zr": [[1.124, 11.365, 8.329], [1.878, 7.747, 1.402], [9.878, 9.437, 7.27], [7.141, 11.193, 8.027], [8.157, 5.739, 6.606], [11.066, 0.651, 1.342], [0.954, 1.057, 4.439], [2.994, 2.544, 9.146], [9.57, 4.364, 1.467], [5.534, 8.167, 4.865], [3.04, 10.106, 6.037], [2.833, 11.473, 1.819], [1.61, 5.193, 7.396], [1.714, 7.419, 4.858], [10.559, 6.729, 8.889], [3.097, 9.073, 9.229], [9.573, 10.809, 3.833], [2.253, 4.304, 0.546], [10.062, 1.234, 6.396], [6.664, 6.089, 1.966], [11.328, 4.119, 4.983], [9.378, 7.776, 1.984], [7.284, 3.223, 3.416], [8.882, 9.163, 10.2], [8.154, 2.739, 8.52], [11.283, 2.328, 9.182], [5.829, 7.142, 9.884], [6.153, 11.167, 1.045]]}}, "run_times": ["tight r²SCAN relaxation in our DFT code, 6 runs (98 to 102 atoms): 39 to 103 s each on 16 vCPUs (AMD EPYC, Intel Xeon).", "r²SCAN relaxations in our DFT code at a strain of each sign, 28 runs (98 to 102 atoms): 64 to 137 s each on 16 vCPUs (AMD EPYC, Intel Xeon)."]}